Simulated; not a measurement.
{"formula": "Tb6FeSb2", "space_group": "P-62m", "property": "plasma frequency and Fermi velocity", "method": {"name": "r²SCAN+rVV10", "program": "Our DFT code and BoltzTraP2 26.3.1", "known_error": "In our tests on 28 metals, its plasma frequencies missed the measured ones by 13% in the median and were mostly too high, most of all in the magnets Fe and FeSn, at 1.7 and 2.6 times the measured."}, "notes": ["BoltzTraP2 interpolated the bands from 90 irreducible k-points. The sums over the Fermi surface are at 300 K, without spin–orbit coupling. The plasma frequency is Drude's, unscreened. All electrons are taken to have one mean free path λ, which isn't calculated. Correlations that make electrons heavier are left out.", "These are the figures of the magnetic order that is given, and can change much with that order.", "The remaining notes are on the crystal's structure and ground state.", "Tb is calculated as trivalent, with its 4f electrons held in the core, so their moment and levels are left out. Its PAW file is pslibrary's, regenerated with an added f projector that was set by agreement with VASP.", "r²SCAN puts the magnetic metals Cr, Fe and Co too low in energy beside many of their compounds, so one that has been made can seem unstable, most of all where that element is among its competing phases.", "The ground state's values with spin–orbit coupling are our DFT code's without it, plus the changes that VASP finds in r²SCAN, since our DFT code can't add it with our PAW files that hold 4f electrons in the core.", "r²SCAN+rVV10 can give a metal moments that are too large, or that the real one lacks, and can choose the wrong order."], "caution": "The crystal's structure or ground state is in some doubt; see the notes after the results.", "values": {"plasma_frequency_eV": 2.02, "rms_fermi_velocity_1e5_m_per_s": 2.39, "resistivity_times_mean_free_path_1e-16_ohm_m2": 31.5, "lowest_plasma_frequency_eV": 1.92, "highest_plasma_frequency_eV": 2.22, "resistivity_times_mean_free_path_along_best_axis_1e-16_ohm_m2": 25.5, "resistivity_times_mean_free_path_along_worst_axis_1e-16_ohm_m2": 35.8, "spin_polarisation_of_current_percent": -12}, "structure": {"cell": {"a": 8.222, "c": 4.146}, "sites": [["Tb", "3f", 0.405, 0, 0], ["Tb", "3g", 0.7622, 0, 0.5], ["Fe", "1a", 0, 0, 0], ["Sb", "2d", "1/3", "2/3", 0.5]], "relaxed_in": "r²SCAN+rVV10", "starting_structure": "a calculated one from the Materials Project"}, "ground_state": {"method": "r²SCAN+rVV10", "program": "our DFT code", "energy_above_hull_meV_per_atom": 28, "magnetic_order_without_4f_moments": "ferrimagnetic", "kind_of_order_is_decided_in_this_method": false}, "notes_on_the_results": {"notes": ["The plasma frequency is 1.92 eV in the ab plane and 2.22 along c, with a root mean square of 2.02.", "The resistivity times λ is 35.8 × 10⁻¹⁶ Ω m² in the ab plane and 25.5 along c, with a harmonic mean of 31.5.", "The mean plasma frequency is 1.35 eV for the majority spin and 1.51 eV for the minority spin, which add in squares. In these sums the two spins have 0.25 and 0.49 states per eV and atom, with root-mean-square velocities of 2.76 and 2.18 × 10⁵ m/s. With one relaxation time, the current's spin polarisation is 12%, in favour of the minority spin.", "The remaining notes are on the crystal's structure and ground state.", "The magnetic order is undecided, since the lowest states are too close to rank with confidence.", "Its lanthanide's own metal may have a lower magnetic order or stacking than we have counted, which could raise the energy above the hull slightly."]}, "run_times": {"this_property": ["Our DFT code, r²SCAN+rVV10 single point with band energies, 3 runs (9 atoms, 576 k-points, spin-polarised): from 45 s (bands at 42 k-points) to 78 s (bands at 320 k-points) on 16 vCPUs (AMD EPYC), summing to 2.8 min.", "BoltzTraP2, band interpolation and Boltzmann transport, 2 runs (9 atoms, 14 bands): 5 s (42 irreducible k-points) and 5 s (90 irreducible k-points) on 4 vCPUs (AMD EPYC).", "Together these used 46 vCPU-minutes."]}}